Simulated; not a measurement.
{"formula": "YAg2Sn2", "space_group": "P4/nmm", "property": "optical response and colour of a metal", "method": {"name": "r²SCAN", "program": "dft", "known_error": "In our tests on 21 metals, its reflectance near 633 nm missed the measured one by 4 percentage points in the median, but by 19 to 28 in copper, TiN and AuAl₂, and in an earlier test by 38 in VN."}, "notes": ["The spectrum is that of independent particles, without local fields or spin–orbit coupling. The free electrons' damping isn't calculated, but taken as 0.1 eV. The transitions between bands are smeared by 0.1 eV, and their lifetimes, which would smooth peaks and dips, are left out.", "A reflectance is a flat surface's at normal incidence, and the colour is that of its mirror reflection in daylight. They and ε are means over polarisations. The film is free-standing and has that mean ε, and the sunlight is AM1.5G. The sphere is far smaller than the wavelength, and a value for a range is a mean over photon energy.", "r²SCAN puts the filled d bands of Ag too high, so any transitions from them begin too low, in a true metal by some tenths of an eV.", "The lowest plasmon is taken as the first energy at which ε₁ rises through zero with an ε₂ under 2, or under 5 if that zero is sharp. The strongest peak of energy loss can lie far higher. Over 8 eV ε₁ often grazes zero, so the plasmon can be many eV wide, and another zero could have counted. Its energy hasn't been tested against measurement.", "The remaining notes are on the crystal's structure and ground state.", "r²SCAN puts grey tin, the reference for Sn, about 0.1 eV per atom too far below white tin, the metal (against the real difference in Mehl et al., arXiv:2010.07168). So a metal's formation energy can be about 0.1 eV too high for each Sn atom, as our fit to measured intermetallics also finds, with a wide scatter. That changes its energy above the hull only where elemental Sn is a competing phase."], "values": {"unscreened_plasma_energy_of_free_electrons_eV": 4.12, "least_unscreened_plasma_energy_over_polarisations_eV": 1.66, "polarisation_of_plasmon_and_onset": "across c", "lowest_plasmon_eV": 12.32, "interband_onset_eV": null, "reflectance_percent": {"450 nm": 55, "550 nm": 62, "633 nm": 59, "650 nm": 58}, "permittivity_at_633_nm": {"ε1": -2.4, "ε2": 25}, "interband_ε2": {"0.5 eV": 21, "0.75 eV": 24, "1 eV": 32, "1.25 eV": 33, "1.5 eV": 31, "2 eV": 25, "3 eV": 13, "5 eV": 5.9}, "plasmonic_quality_−ε1/ε2_at_633_nm": 0.1, "colour_CIELAB": {"L*": 82, "a*": -2, "b*": 5, "C*": 5}, "sunlight_absorbed_by_an_opaque_piece_percent": 40, "daylight_through_a_10_nm_film_percent": 20, "width_of_hyperbolic_range_eV": 0.25, "absorption_of_a_small_sphere_in_water_um2_per_um3": {"400 to 700 nm": 16, "700 to 1350 nm": 4.5}, "mean_interband_ε2_from_800_to_2500_nm": 29}, "structure": {"origin_choice": 2, "cell": {"a": 4.391, "c": 12.241}, "sites": [["Y", "2c", 0.25, 0.25, 0.2222], ["Ag", "2a", 0.75, 0.25, 0], ["Ag", "2c", 0.25, 0.25, 0.646], ["Sn", "2b", 0.75, 0.25, 0.5], ["Sn", "2c", 0.25, 0.25, 0.8602]], "relaxed_in": "r²SCAN", "starting_structure": "a guess, made by putting other elements into a known structure and scaling its cell"}, "ground_state": {"method": "r²SCAN", "program": "dft", "energy_above_hull_meV_per_atom": 112, "magnetic_order": "none"}, "notes_on_the_results": {"notes": ["The free electrons' plasma energy is 4.12 eV (4.9 across c and 1.7 along c). The plasmon is given for light polarised across c, where the crystal conducts best. That polarisation's ε₁ first rises through zero at 1.04 eV, but with an ε₂ of 31 that is too damped to count as a plasmon. The lowest zero that is sharp, or has little loss, is the plasmon at 12.32 eV.", "Up to 8 eV, the mean ε₂ of the transitions between bands has a local peak of 34 at 1.3 eV. For light polarised across c, the ε₂ of the transitions between bands is already over 1 at 0.3 eV, the lowest energy that is looked at, so no onset is given. A clear window, in which it stays under 1 just above the plasmon, is looked for only where the plasmon lies under 5 eV.", "At 633 nm, by axis, ε is 0.97 + 22i across c and −9.2 + 31i along c. Depending on the polarisation, it reflects 55% across c and 66% along c, a contrast of 11 points.", "The absorption of a small sphere of it in water has no strong, clear peak between 0.5 and 5 eV, but rises to 90 μm² per μm³ by 5 eV. The sphere's plasmon needs ε₁ near −3.5 and a small ε₂.", "From 0.36 eV to 0.61 eV the crystal is hyperbolic: ε₁ is negative for one polarisation and positive for another, and in both larger in size than ε₂. The loss matters least at 0.51 eV, where ε is −59 + 39i across c and 34 + 23i along c. Its lower end is set by the positive ε₁, and just beyond it ε is 24 + 25i along c. Its upper end is set by the negative ε₁, and just beyond it ε is −32 + 33i across c."]}, "run_times": {"this_property": ["r²SCAN single point with independent-particle optics (10 atoms, 256 k-points, 128-point k-mesh for the optics, 155 bands, k·p interpolation between the k-points): 3.0 min on 4 vCPUs (Intel Xeon)."]}}